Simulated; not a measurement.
{"step": "Si3H8* → SiH3SiH2SiH2* + H*", "covered_by": "CO*, 10 in the cell, or 8.6 a nm²", "face": "NiSi(111)", "about": "Part of a network of reactions for the thermal atomic layer deposition of NiSi on itself. The slab was cut from the crystal at rev-vdW-DF2's lattice (a = 5.156, b = 3.364, c = 5.600 Å), and is 8.2 Å thick, with its lowest 57% of atoms held and Ni and Si outermost. In rev-vdW-DF2 it had the lowest surface energy, by only 1 to 3%, of 39 endings of 9 low-index faces that aren't polar, each in its smallest cell, at chemical potentials midway between those of the film's equilibria with its two neighbouring solids. In rev-vdW-DF2's tests of this slab with Cl, CO and an adatom, a finer k-mesh than the energies' moved an energy of adsorption by up to 0.01 eV (0.8%), a wider cell (where the site was the same) by 0.009 eV (0.7%), and more held layers by 0.03 eV (2.3%), where the percentages are of those energies' mean size.", "method": "Plane-wave PAW DFT in our DFT code. rev-vdW-DF2 made the structures and vibrations, from starts that learned potentials proposed, and r²SCAN+rVV10, optB88-vdW and RPBE are single points on those structures. optB88-vdW is close kin to rev-vdW-DF2, so their agreement shows little. RPBE has no dispersion, so it binds large fragments too weakly, to the slab and to each other. A star marks what is adsorbed. Energies are electronic, with no zero-point energy unless they say so. PET-MAD ran with D3 dispersion. The slab is Ni42Si48, with its lowest 51 atoms held, in a cell of 1.16 nm² by 27.5 Å, with a dipole correction. Its k-mesh is 2×2 shifted for structures and 3×3 shifted for energies, which are extrapolated from a Gaussian smearing of 0.2 eV. Each energy had a search for lower electronic states. rev-vdW-DF2's also tested for a magnet, and the other methods have spin only where it found one. In a bond or a structure the slab's atoms are marked (s) and the layer's (l), and z is from the slab's highest atom under the layer alone. Atoms count as bonded within 1.22 times the sum of their covalent radii plus 0.1 Å, and hollows of different stacking aren't told apart. Wavenumbers are with the slab held still, so by the reduced mass the stretch of a bond to one of its atoms is too low, by up to about half where that atom is much the lighter. The layer is held still too, so the stretch of a heavy atom's bond to one of its light atoms can be several times too low. The layer's copies are spectators, and whatever the equation names is added to them. Every structure has that same count, which stay whole on the slab but are arranged anew, and its energy is taken against the layer alone, as its own search arranged it, which needn't be the lowest way. What is added can squeeze the spectators into the rest of a small cell, which can cost more than on a wide face at this coverage. Only a metal atom that is added, bare or in a complex, may bond to spectators, and not if one of its ligands is their like. Any other bond to one counts as another species, and so as another step. Whether such a layer would form, or last at a process's temperature, isn't tested here. Each reactant and product is at its lowest found, in a cell of its own with the whole layer. But Si3H8* was sought by landing the free molecule, so a lower form may lie behind a barrier. A path may pass through such a form, and the values still count from the given one.", "the_layer_alone_in_rev-vdW-DF2": {"copies_by_their_bonds": {"C to 1 Ni": 6, "C to 2 Si": 2, "C to 1 Ni and 3 Si; O to 1 Si": 2}, "it_rebuilds_the_face": "It moves atoms of the slab by up to about 0.8 Å."}, "search": "The learned potential PET-MAD began 18 scans and 40 guesses with the bonds half made, tried tops in 112 further arrangements of the spectators, and refined the lowest. DFT tried 1 of its lowest paths, and a lower one may exist. Moves between sites, of the spectators too, are taken to be faster than the step.", "known_errors": ["Against 15 barriers of small molecules on Ru, Rh, Ir and NiAl, derived from measurements (three are those of functionals that match molecular beams, one of them RPBE), the mean absolute error was 0.41 eV (46% of the mean size) in rev-vdW-DF2, 0.50 (55%) in r²SCAN+rVV10, 0.35 (39%) in optB88-vdW and 0.16 (18%) in RPBE. On average rev-vdW-DF2 put the 7 from the gas 0.56 eV (77%) too low, the 5 splittings on the surface 0.29 eV (31%) too low and the 3 recombinations 0.28 eV (22%) too high. In rev-vdW-DF2, 29 differences between them of over 0.2 eV (0.87 on average) were 58% off, and 86% had the right sign. So rev-vdW-DF2 missed our pass mark (0.2 eV and 25%, with differences under 50% off and 85% right in sign). RPBE met it. Trends between faces are barely tested. No measured case had a halogen, a precursor or a large ligand, or was on Mo or a silicide.", "That check is of clean faces. Among spectators only two values were checked, water's binding among O on Ru and CO's barrier to burning among O on Rh (with 0.44 of a layer, against the measured 0.5), and the mean absolute error was 0.18 eV (20% of the mean size) in rev-vdW-DF2, 0.33 (37%) in r²SCAN+rVV10, 0.18 (21%) in optB88-vdW and 0.27 (30%) in RPBE. These are too few for a pass.", "A lower arrangement may exist. A fragment that is no step's reactant has seldom had such a start.", "Of 161 random states and tops on covered faces, a search twice as long from another seed found one lower by over 0.1 eV for 29 (18%), by 1.12 eV at most, and only a higher one for 25. It found one for 1 of the 2 that had none.", "In 14 random cases with no spin in the narrower cells, VASP's r²SCAN+rVV10 gave the saddles' heights over their two ends within 0.008 eV of this program's on average (1.0% of their mean size), and 0.04 eV at worst."], "outcome": "The top is a saddle that was converged on DFT's forces, with a negative curvature along its mode. DFT relaxations from its two sides gave the structures before and after it. Those could stop at 0.05 eV/Å, so either may be a shelf and no true minimum. The saddle's mode hardly changes the reacting Si–H distance, so it's mainly another motion, such as a turn, a slide or an approach to the slab.", "top_above_the_reactants_eV": {"covered": {"rev-vdW-DF2": 1.08, "r²SCAN+rVV10": 1.22, "optB88-vdW": 1.19, "RPBE": 1.52, "range": "0.44 eV, 35% of their mean size (0.14 eV without RPBE)"}, "clean": {"rev-vdW-DF2": -0.02, "r²SCAN+rVV10": -0.21, "optB88-vdW": 0.15, "RPBE": 0.1}}, "top_above_the_free_molecule_eV": {"covered": {"rev-vdW-DF2": 0.63, "r²SCAN+rVV10": 0.77, "optB88-vdW": 0.57, "RPBE": 1.86, "range": "1.29 eV, 135% of their mean size (0.20 eV without RPBE)", "signs": "agree"}, "clean": {"rev-vdW-DF2": -0.62, "r²SCAN+rVV10": -0.84, "optB88-vdW": -0.52, "RPBE": 0.38}}, "top_above_the_products_eV": {"covered": {"rev-vdW-DF2": 1.59, "r²SCAN+rVV10": 1.66, "optB88-vdW": 1.61, "RPBE": 1.94, "range": "0.35 eV, 21% of their mean size (0.07 eV without RPBE)"}, "clean": {"rev-vdW-DF2": 1.2, "r²SCAN+rVV10": 1.26, "optB88-vdW": 1.29, "RPBE": 1.23}}, "reaction_energy_eV": {"covered": {"rev-vdW-DF2": -0.52, "r²SCAN+rVV10": -0.44, "optB88-vdW": -0.42, "RPBE": -0.42, "range": "0.10 eV, 22% of their mean size (0.10 eV without RPBE)", "signs": "agree"}, "clean": {"rev-vdW-DF2": -1.22, "r²SCAN+rVV10": -1.47, "optB88-vdW": -1.14, "RPBE": -1.12}}, "rise_of_the_top_from_the_clean_face_eV": {"rev-vdW-DF2": 1.25, "r²SCAN+rVV10": 1.61, "optB88-vdW": 1.09, "RPBE": 1.48, "range": "0.52 eV, 38% of their mean size (0.52 eV without RPBE)", "signs": "agree"}, "rates": {"about": "By transition-state theory, at kT/h over the highest in free energy of the top and the two sides, with no tunnelling, diffusion or count of equivalent paths. Where two fragments meet, a constant is per site, and is to be multiplied by both coverages. The adsorbate's atoms vibrate harmonically on a rigid slab, with imaginary modes and those under 50 cm⁻¹ raised to that, which understates the entropy of what is loosely bound. They leave out the layer's own vibrations and the entropy of its arrangements.", "°C": [200, 300, 400], "forward": {"rev-vdW-DF2_zero_point_change_to_the_top_eV": -0.05, "rev-vdW-DF2_prefactor_over_the_top_at_300_°C_per_s": "1.1e+12", "log10_rate_constant_per_s": {"rev-vdW-DF2": [1.0, 3.0, 4.3], "r²SCAN+rVV10": [-0.5, 1.7, 3.2], "optB88-vdW": [-0.2, 2.0, 3.5], "RPBE": [-3.6, -0.9, 1.1], "range": [4.6, 3.9, 3.2], "range_without_RPBE": [1.5, 1.3, 1.1]}}, "backward": {"rev-vdW-DF2_zero_point_change_to_the_top_eV": -0.06, "rev-vdW-DF2_prefactor_over_the_top_at_300_°C_per_s": "1.8e+13", "log10_rate_constant_per_s": {"rev-vdW-DF2": [-3.1, -0.2, 1.8], "r²SCAN+rVV10": [-3.8, -0.8, 1.3], "optB88-vdW": [-3.3, -0.3, 1.7], "RPBE": [-6.8, -3.2, -0.7], "range": [3.7, 3.0, 2.5], "range_without_RPBE": [0.7, 0.6, 0.5]}}, "from_the_gas": {"about": "Of an ideal gas that is trapped at every collision, and then either leaves or takes this step, on 15 sites a nm². It assumes a free way to where the path begins, which may be a ready hole in the layer, so the real chance may be orders of magnitude lower.", "collisions_per_site_and_s_at_10_Pa": [8400.0, 7600.0, 7000.0], "log10_chance_per_collision_if_the_way_in_is_free": {"rev-vdW-DF2": [-11.5, -10.2, -9.2], "r²SCAN+rVV10": [-13.0, -11.4, -10.3], "optB88-vdW": [-10.8, -9.6, -8.8], "RPBE": [-24.6, -21.0, -18.4], "range": [13.8, 11.4, 9.6], "range_without_RPBE": [2.2, 1.8, 1.5]}}}, "in_rev-vdW-DF2": {"apart": {"Si3H8*": "it lies clear of the slab", "H*": "H to 1 Si", "SiH3SiH2SiH2*": "Si to 1 Si"}, "along_the_path": {"before": {"eV_against_the_top_on_the_structures_mesh": -0.35, "parting_Si1–H4_Å": 1.59, "bonded": "H to 1 Si"}, "top": {"eV_against_the_top_on_the_structures_mesh": 0.0, "parting_Si1–H4_Å": 1.58, "bonded": "no bond to the slab"}, "after": {"eV_against_the_top_on_the_structures_mesh": -1.08, "parting_Si1–H4_Å": 2.48, "bonded": "Si to 1 Si; H to 1 Si"}}, "at_the_top": {"bonds_to_the_slab_Å": "none, and the nearest contact is 2.17 Å", "own_bonds_Å": {"Si1–H2": 1.5, "Si1–H3": 1.49, "Si1–H4": 1.58, "Si1–Si5": 2.34, "Si5–H6": 1.49, "Si5–H7": 1.49, "Si5–Si8": 2.35, "Si8–H9": 1.49, "Si8–H10": 1.49, "Si8–H11": 1.49}, "bader_charge_e": 0.07, "bader_charges_e": {"Si1": 1.66, "Si5": 1.4, "Si8": 2.02}, "work_function_eV": {"the_layer_alone": 5.61, "with_it": 5.14}, "wavenumbers_cm-1": "218i 36 50 74 78 98 101 123 232 281 362 407 421 443 491 595 651 681 762 839 866 885 894 913 918 1622 2123 2154 2159 2167 2168 2176 2212", "to_the_nearest_spectators_Å": ["H6–O(l) 2.78", "H2–O(l) 3.02", "H3–C(l) 3.04"], "structure_Å": "Si1 0.00 0.00 2.45; H2 -0.99 -0.80 3.24; H3 -0.63 1.27 1.97; H4 -0.05 -0.85 1.12; Si5 1.70 0.70 3.90; H6 2.52 1.72 3.21; H7 2.55 -0.42 4.40; Si8 0.45 1.72 5.60; H9 1.37 2.42 6.55; H10 -0.49 2.71 4.99; H11 -0.34 0.69 6.34; O(l) 3.95 4.07 2.80; O(l) -3.40 -2.36 2.31; C(l) -2.08 3.89 1.46"}}, "notes": ["The two faces' tops are bound in unlike ways, so their difference includes a change of path.", "Where a top lies below the reactants or the products, the barrier is only the rise to the higher of those.", "In RPBE the reactant lies above the free molecule at this structure, so barriers and rates from that state mean little there."], "doubts": ["Some of these results are doubtful; see the notes after them."], "notes_on_the_results": {"doubts": ["Si3H8*, with the layer, moves an atom of the slab by about 0.89 Å, so it doesn't simply lie on the face as that was cut.", "In rev-vdW-DF2 3 of 5 starts of Si3H8* on the clean face didn't stay as they were. The lowest of those became SiH3SiH2SiH2* + H*, 0.87 eV below the given state, which may be short-lived.", "H*, with the layer, moves an atom of the slab by about 0.84 Å, so it doesn't simply lie on the face as that was cut.", "SiH3SiH2SiH2*, with the layer, moves an atom of the slab by about 0.78 Å, so it doesn't simply lie on the face as that was cut.", "The top, with the layer, moves an atom of the slab by about 0.8 Å, so it doesn't simply lie on the face as that was cut."]}, "run_times": ["a search for a fragment's layers with the learned potential PET-MAD (132 atoms): 4,384 s on 16 vCPUs (AMD EPYC).", "anneals by molecular dynamics, and relaxations with a learned potential, and not DFT (110 atoms): 133 s on one shared H100.", "relaxations with a learned potential, and not DFT (110 atoms): 2 s on one shared H100.", "rev-vdW-DF2 relaxation of a slab in our DFT code, 5 runs (110 atoms): 96 to 320 s each on 16 vCPUs (AMD EPYC, Intel Xeon).", "rev-vdW-DF2 single point on a slab in our DFT code, with a search for lower electronic states, 4 runs (110 to 121 atoms): 45 to 963 s each on 16 vCPUs (AMD EPYC, Intel Xeon).", "a search for a fragment's poses with the learned potential PET-MAD (101 atoms): 1,032 s on 16 vCPUs (AMD EPYC).", "a search for a step's saddles with the learned potential PET-MAD, 2 runs (101 to 121 atoms): 1,723 to 2,519 s each on 16 vCPUs (AMD EPYC).", "a search for a fragment's poses among spectators with the learned potential PET-MAD (121 atoms): 2,109 s on 16 vCPUs (AMD EPYC).", "rev-vdW-DF2 search for a saddle and its ends in our DFT code, with the learned potential PET-MAD choosing the steps (121 atoms): 3,464 s on 16 vCPUs (AMD EPYC).", "r²SCAN+rVV10 single point on a slab in our DFT code, with a search for lower electronic states, 2 runs (110 to 121 atoms): 196 to 249 s each on 16 vCPUs (AMD EPYC).", "optB88-vdW single point on a slab in our DFT code, with a search for lower electronic states, 2 runs (110 to 121 atoms): 102 to 237 s each on 16 vCPUs (AMD EPYC, Intel Xeon).", "RPBE single point on a slab in our DFT code, with a search for lower electronic states, 2 runs (110 to 121 atoms): 96 to 101 s each on 16 vCPUs (Intel Xeon).", "rev-vdW-DF2 force constants of an adsorbate by finite differences in our DFT code, 2 runs (121 atoms): 551 to 772 s each on 16 vCPUs (AMD EPYC, Intel Xeon)."]}